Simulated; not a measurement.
{"molecule": "TiO(OH)", "what": "How hydroxooxotitanium ionises, takes up an electron and breaks into ions, in the gas", "formula": "HO2Ti", "ligands": {"OH": "hydroxo"}, "about": "Each species is calculated as one molecule in vacuum, in its lowest form found. Molecules are chosen to fill series, and some have never been made.", "series": ["The ions of MO(OH), in the gas", "The ions of Ti(O)X, in the gas", "The ions of TiO(OH)ₙ, in the gas", "Ions by the loss of O from MO(OH), in the gas", "Ions by the loss of O from Ti(O)X, in the gas", "Ions by the loss of O from TiO(OH)ₙ, in the gas", "Ions by the loss of OH from MO(OH), in the gas", "Ions by the loss of X from Ti(O)X, in the gas"], "method": {"program": "PySCF 2.15.1, with density fitting. Our own code converges most of its orbitals, by direct minimisation, moves the atoms, and does some of its sums in a faster order.", "structures": "Relaxed in ωB97X-D3(BJ) and def2-TZVP (def2-SVP on C and H past 12 atoms), with core potentials beyond Kr, and with diffuse s and p functions for an anion. Differences of its forces gave the harmonic vibrations. Hirshfeld's charges and spins rest on spherical, spin-restricted Hartree–Fock atoms in their ground configurations, with fractional fillings.", "search": "A neutral's shapes, conformers and spins were searched with the learned potential OrbMol-v2, and then with DFT. Each ion was relaxed in its likely spins, first in def2-SVP, from the neutral's structure, from forms that the potential proposed and, with up to 8 atoms, from stretched and bent ones. It's the lowest form that any start reached, even if its bonds changed. Other isomers weren't searched for, and may lie lower.", "energies": "Differences of single points on those structures, with all electrons and scalar relativity (X2C), in x2c-TZVPPall with diffuse s, p and d functions (on H, x2c-TZVPall with a diffuse s). Each electronic state is the lowest found in ωB97X-D3(BJ), and the other methods start from it. Open shells are unrestricted, and so is a singlet where that was found to lower it. The main method is ωB97M-V, whose VV10 term is added after convergence, and B2GP-PLYP is a double hybrid. Each species has the spin that is lowest in ωB97M-V, unless all three other functionals put another lower. PBE0, and r²SCAN more so, tend to spread a hole or an extra electron too widely, which makes such ions too stable. An anion counts only if it holds its electron, in ωB97M-V and at its own structure, since the energy of one that doesn't depends on the basis.", "CCSD(T)": "On BHandHLYP's determinant of the same state, in x2c-QZVPPall with diffuse s to f functions (on H, x2c-TZVPPall with diffuse s and p). The empty orbitals are cut to the natural ones with fillings over about 10⁻⁴, and MP2 adds the rest. The valence is correlated, with the outer core of groups 1 to 12 and the filled d shell of groups 13 and 14. It isn't extrapolated to a complete basis.", "shared_terms": "Every method's value includes the same spin–orbit shift, from two-component X2C with Boettger's screening, in a split-valence basis, with 30% exact and 70% non-collinear Slater exchange, whose spin part is scaled where a transition metal's spin would otherwise change. In tests that scaling itself lowered a state by up to 0.14 eV (2% of an ionisation energy), and which states had it isn't recorded. The shift can also miss much of a degenerate level's lowering, which matters most in small radicals of heavy metals. Adiabatic values and thresholds are for 0 K, with the same unscaled zero-point energies. Vertical ones have none. An affinity is positive where the anion lies below the neutral.", "neutrals_whose_search_was_refined_in_PBE0-D3(BJ)_in_dft": ["Ti(OH)", "OH"]}, "checks_against_measurements": ["On 24 measured vertical ionisation energies of transition metals' compounds (d⁰ and d¹⁰ halides and oxides, metallocenes and two carbonyls), ωB97M-V is off by a mean of 0.22 eV (2.3%), which passes the limit of 5% that was set beforehand, as do its trends. It had no case like this one, so this counts as unchecked.", "On 23 measured adiabatic ionisation energies of transition metals' compounds (small oxides, carbonyls, Cp compounds and three monofluorides), ωB97M-V is off by a mean of 0.22 eV (2.9%), which passes the limit of 5% that was set beforehand, as do its trends. It had no case like this one, so this counts as unchecked.", "On 36 measured adiabatic electron affinities of transition metals' compounds (mostly oxides and carbonyls, with only two halides), ωB97M-V is off by a mean of 0.20 eV (9.8%), which passes the limit of 12% that was set beforehand, as do its trends. It had no case like this one, so this counts as unchecked.", "On 14 measured vertical detachment energies (two thirds of them of metal halides' closed-shell anions), ωB97M-V is off by a mean of 0.13 eV (2.7%), but that is too few to judge. It gave no value for 1 more. Its mean signed error is -2.0%, and its largest is 0.22 eV. Its differences between related molecules are 17% off, and 5 of the 5 that are clearly not zero have the right sign. The other methods' mean errors are PBE0-D3(BJ) 11.1% on 14, r²SCAN-D4 15.0% on 14, B2GP-PLYP-D3(BJ) 5.4% on 14, CCSD(T) 1.2% on 14.", "On 16 measured thresholds of dissociative ionisation (of halomethanes, three hydrides and three carbonyls), ωB97M-V is off by a mean of 0.25 eV (2.1%), which passes the limit of 3% that was set beforehand, as do its trends. It had no case like this one, so this counts as unchecked.", "Vertical affinities and the other thresholds have no check of their own."], "check_of_the_search": "120 of these molecules, of up to 25 atoms, were drawn at random and calculated again from other starts, with twice the search. Of 63 main-group ones, 59 kept their ionisation energies and adiabatic affinity within 0.05 eV (about 0.5% of an ionisation energy), and in 1 a value changed by over 0.2 eV or only one search found the ion. Of 57 with a transition metal, 54 kept their ionisation energies and adiabatic affinity within 0.05 eV (about 0.5% of an ionisation energy), and in none a value changed by over 0.2 eV or only one search found the ion.", "check_in_a_second_code": "Psi4 1.11 repeated ωB97M-V's single points for 56 small molecules drawn at random, from its own first guess and with no search for the electronic state. Of 99 adiabatic ionisation energies and affinities, 88 agree within 0.02 eV (about 0.2% of an ionisation energy, or 1% of an affinity), and 9 differ by over 0.1 eV. In 8 of those Psi4's total energies are the higher, as they would be if it stopped in a higher state. The median difference is 0.3 meV. ", "doubts": ["Some of these results are doubtful; see the notes after them."], "ionisation": {"vertical_ionisation_energy": {"eV": {"ωB97M-V": 7.92, "PBE0-D3(BJ)": 7.86, "r²SCAN-D4": 7.63, "B2GP-PLYP-D3(BJ)": 7.38, "CCSD(T)": 7.46}, "agreement": "They agree on its sign, and span 0.54 eV (7% of ωB97M-V's).", "of_which_eV": {"spin–orbit": 0.0}}, "adiabatic_ionisation_energy": {"eV": {"ωB97M-V": 7.23, "PBE0-D3(BJ)": 7.15, "r²SCAN-D4": 6.97, "B2GP-PLYP-D3(BJ)": 6.86, "CCSD(T)": 6.92}, "agreement": "They agree on its sign, and span 0.37 eV (5% of ωB97M-V's).", "of_which_eV": {"zero-point": 0.04, "spin–orbit": 0.0}}, "the_ion's_relaxation_from_the_neutral's_structure_in_ωB97M-V_eV": -0.74, "the_orbital_that_is_emptied_in_ωB97M-V": {"percent_on": {"Ti 3d": 86, "O 2p": 6, "beyond the free atoms' filled and partly filled shells": 6}, "rms_radius_Å": 1.1, "without_that_electron_it_is_a": "singlet"}}, "attachment": {"vertical_electron_affinity": {"eV": {"ωB97M-V": 0.91, "PBE0-D3(BJ)": 1.06, "r²SCAN-D4": 1.06, "B2GP-PLYP-D3(BJ)": 0.96, "CCSD(T)": 1.05}, "agreement": "They agree on its sign, and span 0.15 eV (16% of ωB97M-V's).", "of_which_eV": {"spin–orbit": 0.0}}, "adiabatic_electron_affinity": {"eV": {"ωB97M-V": 1.04, "PBE0-D3(BJ)": 1.17, "r²SCAN-D4": 1.22, "B2GP-PLYP-D3(BJ)": 1.07, "CCSD(T)": 1.19}, "agreement": "They agree on its sign, and span 0.18 eV (17% of ωB97M-V's).", "of_which_eV": {"zero-point": 0.02, "spin–orbit": 0.0}}, "anion's_vertical_detachment_energy": {"eV": {"ωB97M-V": 1.1, "PBE0-D3(BJ)": 1.21, "r²SCAN-D4": 1.19, "B2GP-PLYP-D3(BJ)": 1.1, "CCSD(T)": 1.2}, "agreement": "They agree on its sign, and span 0.11 eV (10% of ωB97M-V's).", "of_which_eV": {"spin–orbit": 0.0}}, "the_ion's_relaxation_from_the_neutral's_structure_in_ωB97M-V_eV": -0.11, "the_extra_electron's_orbital_in_the_relaxed_anion_in_ωB97M-V": {"percent_on": {"Ti 3d": 84, "beyond the free atoms' filled and partly filled shells": 10}, "rms_radius_Å": 1.3, "without_that_electron_it_is_a": "doublet"}}, "breaking": {"a_threshold_is": "The least energy that an electron has to bring, for two parts at rest in their lowest forms. An ion can appear later than that, since no barrier or rate of breaking is calculated, and attachment happens only at the molecule's resonances, which aren't calculated either. A negative threshold means that the step gives out energy. To break a bond into neutrals or an ion pair, an electron usually has to excite the molecule first, which can take several eV more than the energy given. Only the breaks that are listed were calculated, and another, such as one within a ligand or the loss of H2 or HX, may need less.", "breaks": [{"parts": [{"species": "Ti(OH)", "name": "hydroxotitanium", "spins": {"Ti(OH)": "quartet", "Ti(OH)⁺": "triplet", "Ti(OH)⁻": "triplet"}, "in_ωB97M-V_eV": {"adiabatic ionisation energy": 6.35, "adiabatic electron affinity": 0.8}}, {"species": "O", "name": "oxygen atom", "spins": {"O": "triplet", "O⁺": "quartet", "O⁻": "doublet"}, "in_ωB97M-V_eV": {"adiabatic ionisation energy": 13.79, "adiabatic electron affinity": 1.47}}], "thresholds": [{"bond dissociation energy at 0 K": "TiO(OH) → Ti(OH) + O", "eV": {"ωB97M-V": 6.82, "PBE0-D3(BJ)": 6.67, "r²SCAN-D4": 7.05, "B2GP-PLYP-D3(BJ)": 7.06, "CCSD(T)": 7.15}, "agreement": "They agree on its sign, and span 0.48 eV (7% of ωB97M-V's).", "of_which_eV": {"zero-point": -0.1, "spin–orbit": 0.0}}, {"dissociative ionisation": "e⁻ + TiO(OH) → Ti(OH)⁺ + O + 2 e⁻", "eV": {"ωB97M-V": 13.17, "PBE0-D3(BJ)": 13.11, "r²SCAN-D4": 13.48, "B2GP-PLYP-D3(BJ)": 13.49, "CCSD(T)": 13.62}, "agreement": "They agree on its sign, and span 0.51 eV (4% of ωB97M-V's).", "of_which_eV": {"zero-point": -0.11, "spin–orbit": 0.0}, "dissociation_energy_of_TiO(OH)⁺_into_these_in_ωB97M-V_eV": 5.94}, {"dissociative ionisation": "e⁻ + TiO(OH) → Ti(OH) + O⁺ + 2 e⁻", "eV": {"ωB97M-V": 20.61, "PBE0-D3(BJ)": 20.5, "r²SCAN-D4": 20.74, "B2GP-PLYP-D3(BJ)": 20.71, "CCSD(T)": 20.65}, "agreement": "They agree on its sign, and span 0.24 eV (1% of ωB97M-V's).", "of_which_eV": {"zero-point": -0.1, "spin–orbit": 0.0}, "dissociation_energy_of_TiO(OH)⁺_into_these_in_ωB97M-V_eV": 13.38}, {"dissociative attachment": "e⁻ + TiO(OH) → Ti(OH)⁻ + O", "eV": {"ωB97M-V": 6.02, "PBE0-D3(BJ)": 6.03, "r²SCAN-D4": 6.47, "B2GP-PLYP-D3(BJ)": 6.32, "CCSD(T)": 6.23}, "agreement": "They agree on its sign, and span 0.45 eV (7% of ωB97M-V's).", "of_which_eV": {"zero-point": -0.11, "spin–orbit": 0.0}, "dissociation_energy_of_TiO(OH)⁻_into_these_in_ωB97M-V_eV": 7.06}, {"dissociative attachment": "e⁻ + TiO(OH) → Ti(OH) + O⁻", "eV": {"ωB97M-V": 5.35, "PBE0-D3(BJ)": 5.3, "r²SCAN-D4": 5.56, "B2GP-PLYP-D3(BJ)": 5.69, "CCSD(T)": 5.75}, "agreement": "They agree on its sign, and span 0.45 eV (8% of ωB97M-V's).", "of_which_eV": {"zero-point": -0.1, "spin–orbit": 0.0}, "dissociation_energy_of_TiO(OH)⁻_into_these_in_ωB97M-V_eV": 6.39}, {"ion pair": "e⁻ + TiO(OH) → Ti(OH)⁺ + O⁻ + e⁻", "eV": {"ωB97M-V": 11.7, "PBE0-D3(BJ)": 11.74, "r²SCAN-D4": 11.99, "B2GP-PLYP-D3(BJ)": 12.11, "CCSD(T)": 12.23}, "agreement": "They agree on its sign, and span 0.53 eV (5% of ωB97M-V's).", "of_which_eV": {"zero-point": -0.11, "spin–orbit": 0.0}}]}, {"parts": [{"species": "TiO", "name": "titanium monoxide", "spins": {"TiO": "triplet", "TiO⁺": "doublet", "TiO⁻": "doublet"}, "in_ωB97M-V_eV": {"adiabatic ionisation energy": 6.77, "adiabatic electron affinity": 1.22}}, {"species": "OH", "name": "hydroxyl radical", "spins": {"OH": "doublet", "OH⁺": "triplet", "OH⁻": "singlet"}, "in_ωB97M-V_eV": {"adiabatic ionisation energy": 12.98, "adiabatic electron affinity": 1.7}}], "thresholds": [{"bond dissociation energy at 0 K": "TiO(OH) → TiO + OH", "eV": {"ωB97M-V": 4.69, "PBE0-D3(BJ)": 4.45, "r²SCAN-D4": 4.54, "B2GP-PLYP-D3(BJ)": 4.56, "CCSD(T)": 4.69}, "agreement": "They agree on its sign, and span 0.24 eV (5% of ωB97M-V's).", "of_which_eV": {"zero-point": -0.11, "spin–orbit": 0.0}}, {"dissociative ionisation": "e⁻ + TiO(OH) → TiO⁺ + OH + 2 e⁻", "eV": {"ωB97M-V": 11.46, "PBE0-D3(BJ)": 11.41, "r²SCAN-D4": 11.56, "B2GP-PLYP-D3(BJ)": 11.37, "CCSD(T)": 11.55}, "agreement": "They agree on its sign, and span 0.19 eV (2% of ωB97M-V's).", "of_which_eV": {"zero-point": -0.11, "spin–orbit": 0.0}, "dissociation_energy_of_TiO(OH)⁺_into_these_in_ωB97M-V_eV": 4.23}, {"dissociative ionisation": "e⁻ + TiO(OH) → TiO + OH⁺ + 2 e⁻", "eV": {"ωB97M-V": 17.66, "PBE0-D3(BJ)": 17.4, "r²SCAN-D4": 17.53, "B2GP-PLYP-D3(BJ)": 17.49, "CCSD(T)": 17.62}, "agreement": "They agree on its sign, and span 0.26 eV (1% of ωB97M-V's).", "of_which_eV": {"zero-point": -0.16, "spin–orbit": 0.0}, "dissociation_energy_of_TiO(OH)⁺_into_these_in_ωB97M-V_eV": 10.43}, {"dissociative attachment": "e⁻ + TiO(OH) → TiO⁻ + OH", "eV": {"ωB97M-V": 3.47, "PBE0-D3(BJ)": 3.41, "r²SCAN-D4": 3.6, "B2GP-PLYP-D3(BJ)": 3.46, "CCSD(T)": 3.38}, "agreement": "They agree on its sign, and span 0.22 eV (6% of ωB97M-V's).", "of_which_eV": {"zero-point": -0.12, "spin–orbit": 0.0}, "dissociation_energy_of_TiO(OH)⁻_into_these_in_ωB97M-V_eV": 4.5}, {"dissociative attachment": "e⁻ + TiO(OH) → TiO + OH⁻", "eV": {"ωB97M-V": 2.98, "PBE0-D3(BJ)": 2.87, "r²SCAN-D4": 2.92, "B2GP-PLYP-D3(BJ)": 2.82, "CCSD(T)": 2.92}, "agreement": "They agree on its sign, and span 0.16 eV (5% of ωB97M-V's).", "of_which_eV": {"zero-point": -0.11, "spin–orbit": 0.0}, "dissociation_energy_of_TiO(OH)⁻_into_these_in_ωB97M-V_eV": 4.02}, {"ion pair": "e⁻ + TiO(OH) → TiO⁺ + OH⁻ + e⁻", "eV": {"ωB97M-V": 9.75, "PBE0-D3(BJ)": 9.83, "r²SCAN-D4": 9.94, "B2GP-PLYP-D3(BJ)": 9.63, "CCSD(T)": 9.77}, "agreement": "They agree on its sign, and span 0.31 eV (3% of ωB97M-V's).", "of_which_eV": {"zero-point": -0.11, "spin–orbit": 0.0}}]}], "notes": ["In ωB97M-V the lowest dissociative ionisation here is e⁻ + TiO(OH) → TiO⁺ + OH + 2 e⁻, at 11.46 eV. It's the lowest in the other methods too.", "In ωB97M-V the lowest dissociative attachment here is e⁻ + TiO(OH) → TiO + OH⁻, at 2.98 eV. It's the lowest in the other methods too."]}, "structures": [{"species": "TiO(OH)", "spin": "doublet", "⟨S²⟩_in_ωB97M-V": 0.75, "starts_relaxed": {"by the learned potential": 24, "by DFT": 5}, "in_ωB97X-D3(BJ)": {"parts": [{"part": "Ti", "count": 1, "Hirshfeld_charge_e": 0.77, "Hirshfeld_spin": 1.02}, {"part": "O", "count": 1, "distances_Å": {"Ti–O": 1.627}, "Hirshfeld_charge_e": -0.49, "Hirshfeld_spin": -0.04}, {"part": "OH", "count": 1, "distances_Å": {"Ti–O": 1.878}, "Hirshfeld_charge_e": -0.28, "Hirshfeld_spin": 0.01}], "angles_degrees": {"O–Ti–O": [136]}, "zero_point_energy_eV": 0.415, "harmonic_wavenumbers_cm⁻¹": "120 413 437 685 1043 3988", "atoms_Å": "Ti 0.000 0.000 0.000; O -0.337 1.338 -0.862; O 0.697 -0.377 1.703; H 1.041 -0.043 2.528"}}, {"species": "TiO(OH)⁺", "spin": "singlet", "spins_relaxed": ["singlet", "triplet"], "starts_relaxed": {"by the learned potential": 24, "by DFT": 7}, "in_ωB97X-D3(BJ)": {"parts": [{"part": "Ti", "count": 1, "Hirshfeld_charge_e": 1.28}, {"part": "O", "count": 1, "distances_Å": {"Ti–O": 1.553}, "Hirshfeld_charge_e": -0.26}, {"part": "OH", "count": 1, "distances_Å": {"Ti–O": 1.742}, "Hirshfeld_charge_e": -0.03}], "angles_degrees": {"O–Ti–O": [110]}, "zero_point_energy_eV": 0.459, "harmonic_wavenumbers_cm⁻¹": "283 598 625 879 1188 3824", "atoms_Å": "Ti 0.000 0.000 0.000; O 0.220 1.516 -0.254; O 0.726 -0.470 1.512; H 1.222 -0.056 2.232"}}, {"species": "TiO(OH)⁻", "spin": "triplet", "⟨S²⟩_in_ωB97M-V": 2.01, "spins_relaxed": ["singlet", "triplet"], "electronic_energies_of_other_low_spins_over_this_one_eV": {"singlet": {"ωB97M-V": 0.0, "PBE0-D3(BJ)": 0.03, "r²SCAN-D4": 0.01, "B2GP-PLYP-D3(BJ)": 0.05, "note": "This is a mixture of spins (⟨S²⟩ is 0.69 in ωB97M-V), so the pure singlet's gap may differ much."}}, "starts_relaxed": {"by the learned potential": 40, "by DFT": 12}, "in_ωB97X-D3(BJ)": {"parts": [{"part": "Ti", "count": 1, "Hirshfeld_charge_e": -0.06, "Hirshfeld_spin": 2.0}, {"part": "O", "count": 1, "distances_Å": {"Ti–O": 1.662}, "Hirshfeld_charge_e": -0.59, "Hirshfeld_spin": -0.03}, {"part": "OH", "count": 1, "distances_Å": {"Ti–O": 1.931}, "Hirshfeld_charge_e": -0.35, "Hirshfeld_spin": 0.03}], "angles_degrees": {"O–Ti–O": [126]}, "zero_point_energy_eV": 0.395, "harmonic_wavenumbers_cm⁻¹": "169 287 425 585 950 3955", "atoms_Å": "Ti 0.000 0.000 0.000; O -0.292 1.490 -0.675; O 0.733 -0.321 1.758; H 1.008 0.309 2.422"}}], "notes_on_the_results": {"doubts": ["ωB97M-V is 0.53 eV from CCSD(T) for e⁻ + TiO(OH) → Ti(OH)⁺ + O⁻ + e⁻ (and over 0.35 eV for the vertical ionisation energy and 2 more thresholds), so the main value is unsure.", "CCSD(T) is unsure, since its triples move it by 0.80 eV for e⁻ + TiO(OH) → Ti(OH) + O⁺ + 2 e⁻ (and over 0.6 eV for 3 more thresholds).", "The singlet of TiO(OH)⁻ lies too close to its triplet to be sure of its spin.", "The doublet of Ti(OH) lies too close to its quartet to be sure of its spin.", "In PBE0-D3(BJ) and r²SCAN-D4, Ti(OH)⁺ slid away from the electronic state that it started in.", "The lowest state of TiO(OH) at the anion's structure differs from the anion's by more than one electron's orbital, so a spectrum's first strong band may be another's."]}, "run_times": ["search over shapes, conformers and spins, with the learned potential OrbMol-v2, 2 runs (2 to 4 atoms): 13 to 20 s each on 4 vCPUs (AMD EPYC).", "ωB97X-D3(BJ) relaxations of a neutral species, with its vibrations, and its single points in four functionals and with spin–orbit coupling, and its ions at that structure, its Hartree–Fock orbitals and its dipole in small fields, in PySCF, 5 runs (1 to 4 atoms): 21 to 351 s each on 4 vCPUs (AMD EPYC, Intel Xeon).", "CCSD(T) in a quadruple-zeta basis, in PySCF, 3 runs (4 atoms): 27 to 346 s each on 8 vCPUs (AMD EPYC, Intel Xeon).", "search over the ions' shapes, conformers and spins, with the learned potential OrbMol-v2, 2 runs (3 to 4 atoms): 25 to 28 s each on 4 vCPUs (AMD EPYC, Intel Xeon).", "ωB97X-D3(BJ) relaxations of a cation, with its vibrations, and its single points in four functionals and with spin–orbit coupling, in PySCF, 5 runs (1 to 4 atoms): 7 to 224 s each on 4 vCPUs (AMD EPYC).", "ωB97X-D3(BJ) relaxations of an anion, with its vibrations, and its single points in four functionals and with spin–orbit coupling, in PySCF, 5 runs (1 to 4 atoms): 10 to 438 s each on 4 vCPUs (AMD EPYC).", "CCSD(T) in a quadruple-zeta basis, in PySCF, 12 runs (1 to 3 atoms): 5 to 169 s each on 4 vCPUs (AMD EPYC)."]}